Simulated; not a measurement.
{"formula": "Ba2In4Ga3Sn", "space_group": "P-4m2", "property": "Bader charges", "method": {"name": "r²SCAN, with Bader's analysis of the density", "program": "our DFT code", "known_error": "In our tests on over 100 crystals, our DFT code's and VASP's mean charges of an element differed by 0.01 e in the median, and by about 0.3 e at most, in perchlorates, where our DFT code's match a calculation with all the electrons."}, "notes": ["Sites are numbered by element in the order of the structure's list, and are given only where an element's atoms differ by 0.05 e or more.", "A Bader charge is not an oxidation state: in a salt it's usually smaller, and in an alloy it also counts how the atoms share the space.", "Our own script averages the atoms' charges, and gives any maximum of the density on a bond between two like atoms of a non-metal or metalloid to those atoms.", "Electrons between the atoms, as in an electride, count as an atom's unless the density has a maximum there.", "The values leave out spin–orbit coupling.", "The remaining notes are on the crystal's structure and ground state.", "r²SCAN puts grey tin, the reference for Sn, about 0.1 eV per atom too far below white tin, the metal (against the real difference in Mehl et al., arXiv:2010.07168). So a metal's formation energy can be about 0.1 eV too high for each Sn atom, as our fit to measured intermetallics also finds, with a wide scatter. That changes its energy above the hull only where elemental Sn is a competing phase."], "values": {"mean_charges_e": {"Ba": 1.26, "In": -0.18, "Ga": -0.46, "Sn": -0.43}, "charges_of_unlike_sites_e": {"In1": -0.15, "In2": -0.15, "In3": -0.21, "Ga1": -0.37, "Ga2": -0.5}, "mean_basin_volumes_Å3": {"Ba": 28.9, "In": 27.8, "Ga": 25.2, "Sn": 30.9}}, "structure": {"cell": {"a": 4.919, "c": 11.386}, "sites": [["Ba", "2g", 0, 0.5, 0.247], ["In", "1a", 0, 0, 0], ["In", "1b", 0.5, 0.5, 0], ["In", "2g", 0, 0.5, 0.6369], ["Ga", "1c", 0.5, 0.5, 0.5], ["Ga", "2g", 0, 0.5, 0.8738], ["Sn", "1d", 0, 0, 0.5]], "relaxed_in": "r²SCAN", "starting_structure": "a calculated one from the Alexandria database"}, "ground_state": {"method": "r²SCAN", "program": "our DFT code", "energy_above_hull_meV_per_atom": 29, "magnetic_order": "none"}, "run_times": {"this_property": ["Our DFT code, r²SCAN single point with Bader charges (10 atoms, 294 k-points): 44 s on 4 vCPUs (AMD EPYC)."]}}